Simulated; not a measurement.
{"material": "amorphous SiO₂/largely crystalline HfO₂ with an oxide layer of 75% Pm and 25% Sn", "family": "dipole layers between amorphous silica and largely crystalline hafnia", "design": {"dopant": "Sn", "codopant": "Pm", "share": 75}, "added_cations_1e14_per_cm2": {"Pm": 5.44, "Sn": 1.81}, "method": "Learned potentials made this structure. NEP89 quenched the two films, and PET-MAD relaxed them, and then, with every mass set to 25 u, melted the middle of the stack at 5000 K, held it at 3200 K for 4.5 ps, cooled it to 1400 K in 9 ps and then to 100 K, and relaxed it. r²SCAN in our DFT code at 500 eV (PAW, Γ point, dipole correction) then relaxed it for up to 12 steps, towards 0.12 eV/Å. Atoms tagged 0 stayed where the potentials put them, and those tagged 2 moved as one body. The undoped stacks' and crystalline oxides' values were calculated beforehand in our DFT code, with the same PAW files. A threshold shift is the vacuum step of a blank, which is the same stack with a layer of HfO₂, less this stack's. The learned potential is poor for open 4f shells, so it melted La in place of Pm, and only the DFT relaxation tells the two apart. There Pm is trivalent, with its 4f electrons held in the core, so their levels are left out of the gap.", "check_against_measurements": "This method missed its check: for six elements, differences between mean shifts were 0.32 V off, where 0.25 was allowed and predicting no change gives 0.44. That supports a large change's direction, and not its size. The other quantities are unchecked. No measured shift was compared for Pm. No measured shift was compared for Sn.", "limits": "There is no silicon channel, gate metal or fixed charge, and the layer was put at the interface by hand. The potentials have no explicit long-range electrostatics. PET-MAD's energies favour large dipoles more than r²SCAN's do, so it probably exaggerates differences between layers. The slab's free faces can set its gap. The melt's height is fixed by an assumed volume for each oxide, which the added thickness mostly repeats.", "note": "This is one small glass. Its step scatters from glass to glass by 0.6 to 1.2 V, depending on the layer, so only the mean of many is a prediction. A state's shares are as our DFT code divides it among the atoms, and another division would give other shares.", "caution": "Some of these results are doubtful; see the notes after them.", "zero_of_the_shifts": "The blank only adds HfO₂ to HfO₂, which should shift nothing, yet its vacuum step lies 0.26 ± 0.05 V from that of the stack with no layer, for an unknown cause. So the zero of these shifts is unsure by about that much, and those from the blank were mostly more negative than the measured ones.", "threshold_shift_of_all_cells_V": {"mean": -0.425, "standard_error": 0.08, "cells": 123, "mean_from_the_stack_with_no_layer": -0.168}, "r2SCAN": {"vacuum_step_hafnia_less_silica_eV": 0.391, "slab_gap_eV": 3.211, "highest_filled_state_shares": {"O": 0.95, "Si": 0.0, "Hf": 0.05, "Sn": 0.0, "Pm": 0.0}, "lowest_empty_state_shares": {"O": 0.6, "Si": 0.07, "Hf": 0.02, "Sn": 0.27, "Pm": 0.03}, "threshold_shift_V": -2.232, "largest_force_left_eV_per_angstrom": 0.102, "dopants": {"Pm": {"effective_coordination_number": 5.38, "oxygen_bond_angstrom": 2.381, "share_of_its_oxygens_on_Si": 0.42, "share_of_its_oxygens_on_Hf": 0.62}, "Sn": {"effective_coordination_number": 5.39, "oxygen_bond_angstrom": 2.043, "share_of_its_oxygens_on_Si": 0.45, "share_of_its_oxygens_on_Hf": 0.45}}, "Si_O_Si_bridges": 42, "oxygens_on_one_Si": 12, "O_O_bonds": 0}, "structure_from_the_learned_potentials": {"cell_angstrom": [10.5, 10.5, 30.0], "elements": "O Si O Si O O Si Si O Si O Si O O O O Si O O O O Si Si O O O Si O O O O O Si O O O O Si O O O O Si O O Si Si Si O O O Si O O Si O O O O O O Si Si O O O O O Si Si Si Si O Hf O O Hf O O O Hf Hf O O O Hf O Hf O Hf O O Hf O O O O Hf O O O O O Hf Hf O O Hf Hf O O Hf Hf O Hf O O Hf O O O O O O O O Hf O Hf O Hf O O O O O O Hf O O O Hf Hf Hf Sn O O Pm O Pm O O Sn O O O O Pm O O Pm O Pm Pm O", "tags": "001110000111110001010111100110010101011101101011111100110110000000000011112222222112121111212222121111112121222222222121111222211122121211112111111111111111111111111", "positions_angstrom": [[10.264, 2.8, 5.748], [2.263, 7.018, 7.293], [7.414, 6.941, 12.919], [5.584, 9.746, 12.777], [5.217, 5.83, 12.922], [3.798, 2.827, 8.537], [10.419, 5.594, 7.788], [8.931, 3.667, 6.257], [3.517, 6.931, 6.29], [6.04, 6.904, 13.822], [3.343, 1.875, 11.235], [3.402, 3.051, 10.133], [8.116, 4.647, 12.147], [3.863, 10.117, 10.225], [2.628, 7.058, 8.873], [5.298, 7.05, 8.113], [6.586, 6.3, 8.706], [0.371, 8.77, 16.608], [7.691, 7.498, 8.771], [8.924, 6.794, 10.925], [1.378, 5.684, 7.109], [10.054, 8.946, 15.227], [3.089, 0.311, 11.458], [9.694, 2.868, 10.434], [1.463, 0.034, 11.338], [4.754, 1.205, 6.596], [3.985, 2.627, 6.933], [5.982, 1.373, 10.586], [0.391, 3.725, 12.431], [5.816, 10.239, 8.567], [1.142, 0.468, 6.378], [4.02, 10.363, 12.771], [9.658, 3.0, 8.818], [9.201, 2.024, 13.488], [2.437, 2.69, 6.385], [0.145, 3.835, 14.946], [10.167, 6.987, 8.564], [7.626, 6.031, 11.534], [4.349, 4.134, 10.957], [5.481, 8.451, 13.768], [7.506, 3.908, 5.471], [1.342, 8.114, 10.831], [5.481, 10.43, 10.127], [3.308, 9.922, 7.688], [0.892, 5.63, 10.841], [5.055, 7.336, 6.526], [0.727, 9.49, 10.288], [9.089, 7.681, 9.586], [6.548, 5.848, 10.297], [5.958, 3.052, 14.171], [9.605, 9.143, 10.114], [3.922, 5.204, 12.169], [1.452, 8.335, 6.784], [1.031, 9.946, 8.785], [2.032, 6.745, 10.394], [1.858, 3.497, 10.096], [5.306, 8.948, 6.302], [3.284, 6.452, 11.357], [6.045, 9.348, 11.258], [5.923, 6.235, 5.66], [10.247, 4.506, 8.97], [1.723, 9.815, 7.363], [6.281, 4.722, 6.232], [6.855, 5.044, 7.721], [4.933, 3.802, 6.304], [8.547, 2.899, 7.64], [9.44, 5.187, 6.567], [0.447, 2.175, 8.233], [0.943, 2.064, 6.664], [4.836, 10.209, 7.261], [0.197, 2.723, 13.741], [0.512, 4.002, 10.824], [7.356, 4.021, 16.872], [0.565, 8.793, 18.611], [0.475, 6.378, 24.466], [0.47, 8.82, 24.528], [9.224, 2.432, 24.105], [2.22, 6.427, 22.507], [3.97, 6.377, 24.464], [2.221, 1.18, 22.523], [2.22, 7.673, 24.096], [2.49, 3.813, 15.119], [1.628, 2.043, 14.115], [9.221, 9.152, 22.714], [7.249, 2.295, 20.413], [5.723, 2.432, 24.105], [9.496, 8.044, 19.582], [5.57, 1.134, 20.148], [7.243, 1.184, 16.053], [3.532, 3.103, 18.14], [5.718, 6.431, 22.507], [1.762, 10.473, 18.377], [0.474, 5.015, 22.989], [2.221, 3.898, 22.708], [7.472, 8.82, 24.529], [0.472, 3.577, 24.524], [9.21, 10.4, 18.786], [9.221, 7.676, 24.098], [7.509, 10.4, 20.873], [3.956, 5.299, 20.934], [4.064, 7.272, 19.321], [7.108, 8.04, 17.597], [3.648, 8.895, 16.359], [9.038, 6.339, 20.436], [3.972, 10.266, 23.005], [0.407, 0.334, 20.878], [9.224, 6.428, 22.51], [5.915, 2.778, 16.077], [7.473, 10.268, 23.008], [5.723, 3.902, 22.71], [7.473, 1.135, 24.482], [2.222, 2.43, 24.106], [0.472, 10.267, 23.006], [9.225, 3.898, 22.706], [7.475, 5.014, 22.987], [0.475, 1.133, 24.482], [3.97, 8.818, 24.526], [7.676, 9.126, 19.254], [3.973, 1.132, 24.481], [2.618, 4.744, 18.728], [3.507, 1.775, 19.67], [8.757, 5.511, 18.592], [1.852, 8.551, 20.199], [5.723, 9.156, 22.718], [7.475, 3.577, 24.52], [5.722, 1.184, 22.523], [5.721, 7.674, 24.096], [6.098, 6.534, 15.388], [7.432, 3.784, 19.036], [9.142, 6.101, 15.944], [3.971, 5.014, 22.989], [2.221, 9.153, 22.715], [7.41, 5.026, 20.796], [9.222, 1.179, 22.524], [7.197, 7.587, 20.466], [7.47, 6.38, 24.46], [4.192, 10.229, 20.936], [2.337, 0.145, 20.301], [0.425, 5.558, 20.724], [6.065, 5.545, 18.498], [3.971, 3.575, 24.522], [9.119, 1.255, 20.283], [2.31, 6.448, 20.216], [5.569, 6.372, 20.277], [8.415, 0.546, 14.629], [8.387, 9.102, 15.222], [6.064, 10.345, 18.702], [3.544, 6.666, 17.066], [10.384, 0.058, 14.911], [6.864, 2.673, 12.225], [1.871, 5.509, 15.871], [4.203, 4.082, 16.321], [7.441, 6.127, 16.974], [0.085, 7.978, 14.08], [1.967, 2.716, 16.9], [9.326, 2.901, 19.083], [4.411, 1.338, 16.41], [2.209, 0.3, 16.073], [6.699, 0.282, 13.399], [5.617, 2.752, 18.523], [9.893, 5.901, 13.848], [3.028, 4.536, 13.309], [5.76, 9.709, 16.421], [0.271, 4.713, 17.539], [1.338, 6.894, 18.347]]}, "structure_after_r2SCAN": {"cell_angstrom": [10.5, 10.5, 30.0], "elements": "O Si O Si O O Si Si O Si O Si O O O O Si O O O O Si Si O O O Si O O O O O Si O O O O Si O O O O Si O O Si Si Si O O O Si O O Si O O O O O O Si Si O O O O O Si Si Si Si O Hf O O Hf O O O Hf Hf O O O Hf O Hf O Hf O O Hf O O O O Hf O O O O O Hf Hf O O Hf Hf O O Hf Hf O Hf O O Hf O O O O O O O O Hf O Hf O Hf O O O O O O Hf O O O Hf Hf Hf Sn O O Pm O Pm O O Sn O O O O Pm O O Pm O Pm Pm O", "tags": "001110000111110001010111100110010101011101101011111100110110000000000011112222222112121111212222121111112121222222222121111222211122121211112111111111111111111111111", "positions_angstrom": [[10.264, 2.8, 5.748], [2.263, 7.018, 7.293], [7.345, 6.952, 12.851], [5.447, 9.73, 12.667], [5.193, 5.791, 12.746], [3.798, 2.827, 8.537], [10.419, 5.594, 7.788], [8.931, 3.667, 6.257], [3.517, 6.931, 6.29], [5.928, 6.888, 13.672], [3.275, 1.927, 11.269], [3.36, 3.051, 10.116], [8.055, 4.615, 12.16], [3.769, 10.249, 10.146], [2.628, 7.058, 8.873], [5.298, 7.05, 8.113], [6.586, 6.3, 8.706], [0.216, 8.715, 16.248], [7.691, 7.498, 8.771], [8.913, 6.724, 10.903], [1.378, 5.684, 7.109], [9.867, 8.862, 14.882], [2.991, 0.362, 11.422], [9.657, 2.862, 10.418], [1.373, 0.07, 11.313], [4.754, 1.205, 6.596], [3.985, 2.627, 6.933], [5.918, 1.421, 10.544], [0.242, 3.755, 12.418], [5.816, 10.239, 8.567], [1.142, 0.468, 6.378], [3.889, 10.321, 12.701], [9.658, 3.0, 8.818], [8.947, 1.901, 13.259], [2.437, 2.69, 6.385], [-0.257, 3.592, 14.879], [10.167, 6.987, 8.564], [7.595, 5.995, 11.522], [4.32, 4.162, 10.833], [5.363, 8.435, 13.654], [7.506, 3.908, 5.471], [1.328, 8.135, 10.806], [5.399, 10.492, 10.091], [3.308, 9.922, 7.688], [0.877, 5.637, 10.83], [5.055, 7.336, 6.526], [0.682, 9.494, 10.28], [9.079, 7.656, 9.599], [6.542, 5.812, 10.267], [5.675, 2.986, 13.898], [9.573, 9.129, 10.108], [3.875, 5.171, 12.067], [1.452, 8.335, 6.784], [1.031, 9.946, 8.785], [2.007, 6.76, 10.39], [1.809, 3.488, 10.081], [5.306, 8.948, 6.302], [3.256, 6.48, 11.339], [5.899, 9.332, 11.155], [5.923, 6.235, 5.66], [10.247, 4.506, 8.97], [1.723, 9.815, 7.363], [6.281, 4.722, 6.232], [6.855, 5.044, 7.721], [4.933, 3.802, 6.304], [8.547, 2.899, 7.64], [9.44, 5.187, 6.567], [0.447, 2.175, 8.233], [0.943, 2.064, 6.664], [4.836, 10.209, 7.261], [-0.089, 2.604, 13.607], [0.48, 4.02, 10.819], [7.009, 3.901, 16.534], [0.149, 8.754, 18.263], [0.049, 6.251, 24.052], [0.044, 8.693, 24.114], [8.799, 2.305, 23.691], [1.795, 6.3, 22.094], [3.545, 6.25, 24.051], [1.796, 1.052, 22.11], [1.795, 7.546, 23.683], [2.205, 3.703, 14.868], [1.374, 1.947, 13.896], [8.796, 9.025, 22.3], [6.874, 2.172, 20.022], [5.298, 2.305, 23.691], [9.078, 7.924, 19.16], [5.177, 1.023, 19.784], [6.915, 1.062, 15.851], [3.163, 3.105, 17.893], [5.293, 6.304, 22.093], [1.362, 10.448, 18.028], [0.048, 4.887, 22.575], [1.796, 3.77, 22.294], [7.047, 8.693, 24.116], [0.047, 3.449, 24.11], [8.814, 10.289, 18.366], [8.796, 7.548, 23.684], [7.096, 10.291, 20.464], [3.539, 5.166, 20.507], [3.648, 7.124, 18.877], [6.724, 7.961, 17.214], [3.268, 8.819, 16.032], [8.622, 6.243, 20.052], [3.546, 10.139, 22.592], [-0.02, 0.151, 20.46], [8.799, 6.3, 22.097], [5.562, 2.651, 15.785], [7.048, 10.141, 22.594], [5.298, 3.775, 22.296], [7.048, 1.007, 24.068], [1.797, 2.302, 23.692], [0.046, 10.139, 22.592], [8.8, 3.771, 22.292], [7.05, 4.887, 22.573], [0.05, 1.006, 24.068], [3.544, 8.691, 24.112], [7.276, 9.014, 18.864], [3.548, 1.005, 24.067], [2.114, 4.696, 18.361], [3.116, 1.724, 19.364], [8.412, 5.359, 18.243], [1.456, 8.451, 19.78], [5.298, 9.029, 22.304], [7.05, 3.45, 24.106], [5.297, 1.056, 22.11], [5.296, 7.547, 23.683], [5.791, 6.431, 15.191], [7.07, 3.662, 18.672], [8.869, 5.999, 15.731], [3.546, 4.886, 22.575], [1.795, 9.025, 22.301], [7.006, 4.912, 20.409], [8.797, 1.052, 22.111], [6.784, 7.472, 20.061], [7.045, 6.252, 24.046], [3.786, 10.101, 20.518], [1.942, 0.082, 19.939], [0.01, 5.448, 20.314], [5.726, 5.41, 18.154], [3.546, 3.448, 24.108], [8.727, 1.136, 19.882], [1.881, 6.342, 19.829], [5.155, 6.261, 19.875], [8.175, 0.449, 14.508], [8.21, 8.993, 14.944], [5.634, 10.226, 18.329], [2.938, 6.696, 16.707], [10.161, -0.002, 14.621], [6.86, 2.634, 12.161], [1.412, 5.418, 15.423], [3.848, 3.994, 16.05], [7.11, 6.02, 16.683], [-0.101, 7.887, 13.751], [1.677, 2.602, 16.639], [8.984, 2.785, 18.71], [4.079, 1.172, 15.984], [1.891, 0.236, 15.836], [6.561, 0.28, 13.218], [5.225, 2.638, 18.166], [9.836, 5.77, 13.803], [2.938, 4.464, 13.136], [5.337, 9.636, 16.154], [-0.1, 4.587, 17.244], [0.908, 6.81, 17.943]]}, "notes_on_the_results": {"known_limit": "Where our DFT code holds a lanthanide's 4f shell in the core, it uses pslibrary's PAW files with an added f projector. That projector was set by agreement with VASP, so a repeat in VASP isn't wholly independent. "}, "run_times": ["melt and quench of 2 cells with the learned potential PET-MAD, 64 runs (165 atoms): 2,199 to 6,314 s each on 4 vCPUs (AMD EPYC, Intel Xeon).", "r²SCAN relaxation in our DFT code, 126 runs (165 atoms): 157 to 1,215 s each on 16 vCPUs (AMD EPYC, Intel Xeon).", "HSE06 single point in our DFT code, 4 runs (165 atoms): 413 to 1,012 s each on 16 vCPUs (AMD EPYC, Intel Xeon)."]}